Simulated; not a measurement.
{"formula": "ZnInGaO4", "space_group": "R3m", "property": "point defect", "of": {"defect": "interstitial F"}, "method": {"name": "r²SCAN supercell at one k-point, searched from several starting structures in PBEsol, corrected for its size, and set against HSE06's band edges, with the energies of the states that are stable or nearly so from a larger supercell of 175 atoms", "program": "VASP 6.6.1, with our DFT code for the band edges and the permittivity, and pydefect 0.10.1 for the correction", "known_error": "This sort of defect wasn't checked systematically, but donors' levels deeper than 0.1 eV were 0.4 eV from measured ones on average, and anion vacancies' 0.6 eV, and localised holes were up to 0.8 eV too deep; formation energies were 0.5 eV off for Schottky and Frenkel pairs, nearly all in halides, and a like calculation of neutral oxygen vacancies was 0.8 eV off; those tests had no larger supercell."}, "notes": ["Charges from +1 to −1 were calculated, in a supercell of 63 atoms whose images lie 9.9 Å apart. There, at one mean-value k-point, away from Γ, VASP relaxed 25 defect structures with PBEsol, and then, with r²SCAN, the best at each charge that the defect held. A relaxation stops, often at its first step in the second functional, once it is predicted to gain under 4 meV more in the first or 8 meV in the second, and that gain is counted. One that runs out of steps may have up to 50 meV left. The size correction (after Kumagai and Oba) uses a static permittivity of 9.4 to 13.0 by axis.", "F₂ and O₂ are taken as no richer than at 1000 K and 1 bar, and all else is at 0 K.", "Only its likeliest places were calculated, so a lower one may have been missed. Only the nearest neighbours are listed, so longer bonds may be left out. HSE06 often makes so wide a gap too narrow, by a few tenths of an eV or, in the widest, by over 2 eV, so levels may lie further from one edge or both than is given, and one just inside the true gap may be missed. The edges' error also passes into the formation energies of charged states, and of those with a shallow or localised carrier.", "The remaining notes are on the crystal's structure and ground state.", "The gap of an oxide of Zn, Cd, In or tetravalent Sn in r²SCAN is often half the real one."], "caution": "Some of these results are doubtful; see the notes after them.", "structure": {"cell": {"a": 3.311, "c": 25.764}, "sites": [["Zn", "3a", 0, 0, 0], ["In", "3a", 0, 0, 0.2157], ["Ga", "3a", 0, 0, 0.4316], ["O", "3a", 0, 0, 0.0977], ["O", "3a", 0, 0, 0.3553], ["O", "3a", 0, 0, 0.5074], ["O", "3a", 0, 0, 0.9235]], "relaxed_in": "r²SCAN", "starting_structure": "a calculated one from the Materials Project"}, "values": {"host_band_gap_eV": 3.01, "stable_charges": [0, -1], "further_charges_may_be_stable": true, "transition_levels": [{"charges": "0/-1", "above_valence_band_eV": 1.04, "below_conduction_band_eV": 1.97, "kind": "hole localised at the defect"}], "formation_energy_with_fermi_level_at_valence_band_top_eV": {"0": 3.28, "-1": 4.32}, "formation_energy_with_fermi_level_in_mid_gap_eV": 2.81, "growth_for_these_energies": {"favours_the_defect": "most", "chemical_potentials_from_elements_at_0_K_eV": {"F": -2.83}, "in_equilibrium_with": ["the phases into which the crystal would decompose, in its place", "O₂ gas at 1000 K and 1 bar", "solid In₂O₃ from the Materials Project", "solid InOF from the Materials Project"]}, "unpaired_electrons": {"0": 1, "-1": 0}, "capture_of_a_carrier": {"charge_before": 0, "captures": "electron", "zero_phonon_line_eV": 1.97, "relaxation_energy_eV": 0.94, "mean_phonon_energy_meV": 53, "huang_rhys_factor": 17.7, "classical_barrier_to_nonradiative_capture_eV": 0.28, "emission_peak_if_radiative_eV": 1.03, "emission_width_at_300_K_eV": 0.6}}, "ground_state": {"method": "r²SCAN", "program": "our DFT code", "energy_above_hull_meV_per_atom": 22, "magnetic_order": "none"}, "notes_on_the_results": {"notes": ["Aligned by the mean electrostatic potential, HSE06's valence-band top lies 0.96 eV below r²SCAN's, and its conduction-band bottom 0.29 eV above r²SCAN's, whose gap is 1.76 eV with the supercell's settings. Unless it is said below, a deep level stays put while those edges move, so its depth changes by that edge's shift.", "With r²SCAN, VASP also relaxed the states that are stable or nearly so in a larger supercell, of 175 atoms whose images lie 12.8 Å apart, and corrected them likewise. That changed their energies by −0.06 eV at 0 with the hole trapped and −0.09 eV at −1. The results include those changes, while the structures, the relaxation that follows a capture and any other state's energy are the first cell's. Counting from the valence-band top, the first cell alone gave (0/−1) at 1.07 eV.", "At the level (0/−1) the hole is localised on a pair of O that were 2.62 Å apart. Its energy is taken from the orbital that it empties, in the distorted cell with that orbital filled, since r²SCAN would spread it out, and moves with the valence-band top from r²SCAN to HSE06. It isn't known whether the defect can turn positive, since no starting structure put a second hole into the first one's distortion.", "At a charge of −1, it has 3 Ga at 2.00 Å and 6 O at 2.25 to 2.37 Å. At a charge of 0 the defect has the localised hole. It is shared by two O, which close from 2.62 to 2.41 Å and hold 34% and 31% of its orbital.", "These energies put the crystal 22 meV per atom above its competing phases of other formulas, which is within the functional's error, so it is taken as level with them, which narrows the chemical potentials' range or fixes them. From its element at 0 K, whatever else that would form, it costs 2.83 eV less.", "At a charge of 0 the defect can capture an electron from the conduction-band bottom, which frees 1.97 eV. The atoms then move, by 2.5 amu^½ Å in mass-weighted distance, and give 0.94 eV to phonons, so the emission peaks at 1.03 eV. Of that relaxation, 0.35 eV is the correction for the cell's size, mostly for the ions' polarisation beyond it. The motion and its forces are only those within the cell. By the forces that set off that motion, the phonons' mean energy is 53 meV, and so the Huang–Rhys factor is 18. That makes the band 0.53 eV wide at half its height in the cold, and 0.60 eV at 300 K. The two states' parabolas cross 0.28 eV up, which is the classical barrier to capture without light. Any error in HSE06's gap passes into these energies. Stiff modes rule the phonons' mean energy, so the Huang–Rhys factor is a lower bound. In our tests in GaN, this method's emission peaks were 0.15 to 0.9 eV too low.", "At a charge of +1, r²SCAN's own state would be stable. It is left out, since this method can't put a further hole's energy on the same footing as the trapped first one's, so the defect may well turn positive.", "These further numbers aren't settled. A state at a charge of +1 isn't counted, since this method can't put a further, loosely held hole on the same footing as the trapped first one. If it is counted, then by r²SCAN's own states, at +1, 0 and −1, without the trapped one, (+1/−1) lies 0.97 eV above the valence-band top.", "By this method a hole also traps itself in the perfect crystal, by perhaps 0.25 eV, so no more than the rest of its depth binds it to the defect.", "The functionals r²SCAN, HSE06 and DD-RSH-CAM agree that this defect can turn negative (an acceptor level), but not on whether it can also turn positive (a donor level): in r²SCAN it is stable at a charge of 0 and −1; in HSE06 at +1 and −1; in DD-RSH-CAM at +1, 0 and −1. A level counts here however deep it is, and needn't dope the crystal. In r²SCAN a state at a disputed charge isn't counted, so that difference may not be real. Further charges may be stable in each. The one level that can be compared is (0/−1): r²SCAN and DD-RSH-CAM put it 35% and 52% of the way up their gaps, and differ by 17% of the gap. These results aren't independent: each hybrid starts from r²SCAN's structures and spins and tries no other charge, and r²SCAN takes HSE06's band edges.", "Across a series of dopants between the atoms in this crystal, r²SCAN, HSE06 and DD-RSH-CAM agree on the trend of the levels that all three give as values. Among 9 dopants, 10 pairs of those levels have the same charges and lie at least 5% of the gap apart in some functional, and all three put 10 of these pairs in the same order. That leaves out any level that one of them doesn't settle, on which they may agree less. On whether a dopant can turn positive, negative, both or neither anywhere in the gap, they agree for 8 of the 9 whose stable charges all three give."]}, "run_times": {"this_property": ["Our DFT code, r²SCAN single point (7 atoms, 121 k-points): 4 s on 4 vCPUs (AMD EPYC).", "Our DFT code, HSE06 single point with band energies (7 atoms, 121 k-points, bands at 3 k-points): 31 s on 16 vCPUs (AMD EPYC).", "Our DFT code, r²SCAN single point with band energies (7 atoms, 432 k-points, bands at 4 k-points): 5 s on 4 vCPUs (AMD EPYC).", "Our DFT code, r²SCAN DFPT Γ-point phonons, permittivity and Born charges with their ground state (7 atoms, 256 k-points, further k-points of its own for the field's response): 15 s on 16 vCPUs (AMD EPYC).", "pydefect, finite-size charge corrections, 33 runs: 2 to 4 s each on 4 vCPUs, summing to 1.7 min.", "Its runs, timed or not, include those on the perfect crystal, and any on an element, but not those behind its hull of competing phases."]}}